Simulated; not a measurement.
{"formula": "Ba2AgIn", "space_group": "P2_1/m", "property": "electric field gradients and quadrupole couplings", "method": {"name": "r²SCAN", "program": "dft", "known_error": "In our tests on 74 crystals, 83 quadrupole couplings of various elements lay typically 10% from the measured ones, and within 25% four times in five, though small ones can be far off."}, "notes": ["The gradients are for atoms at rest. Vzz is the tensor's principal value of largest size. A coupling is the size of eQVzz/h, for the isotope's tabulated quadrupole moment Q (Stone, IAEA, INDC(NDS)-0833, 2021). A site's number counts its element's sites in the structure's order.", "Spin–orbit coupling is left out, which can move the gradients at and beside In. In our tests it moved some heavy elements' by next to nothing, and Bi's in Bi₂Se₃ by over half."], "caution": "Some of these results are doubtful; see the notes after them.", "values": {"sites": {"Ba1": {"Vzz_1e21_V_per_m2": 3.34, "asymmetry": 0.87, "isotope": "137Ba", "quadrupole_coupling_size_MHz": 19.1, "highest_NQR_line_MHz": 10.7}, "Ba2": {"Vzz_1e21_V_per_m2": -3.64, "asymmetry": 0.54, "isotope": "137Ba", "quadrupole_coupling_size_MHz": 20.8, "highest_NQR_line_MHz": 10.9}, "Ag": {"Vzz_1e21_V_per_m2": -17.1, "asymmetry": 0.17}, "In": {"Vzz_1e21_V_per_m2": 5.79, "asymmetry": 0.09, "Vzz_axis": "at 65° to its shortest bond (to Ag)", "isotope": "115In", "quadrupole_coupling_size_MHz": 108, "highest_NQR_line_MHz": 18.0}}}, "structure": {"cell": {"a": 6.442, "b": 5.15, "c": 9.675, "beta": 103.23}, "sites": [["Ba", "2e", 0.2134, 0.25, 0.4177], ["Ba", "2e", 0.7208, 0.25, 0.9405], ["Ag", "2e", 0.6689, 0.25, 0.2809], ["In", "2e", 0.1728, 0.25, 0.7718]], "relaxed_in": "r²SCAN", "starting_structure": "a calculated one from the Alexandria database"}, "ground_state": {"method": "r²SCAN", "program": "dft", "energy_above_hull_meV_per_atom": 31, "magnetic_order": "none"}, "notes_on_the_results": {"notes": ["By Löwdin's projections, In's p orbital along the axis of Vzz holds 0.85 electrons, and the two across it 0.88 each on average. These counts move charge from anions to cations, so they compare only between sites with like neighbours, and to about 0.03 electron. In our tests an imbalance of under 0.2 electron followed the gradient poorly.", "At Ba1, Ba2 and Ag, a coarser mesh of k-points may change the gradient by up to a quarter, or by 0.04 × 10²¹ V/m² where it is small.", "Where the asymmetry is near 1, Vzz's sign and axis say little."]}, "run_times": {"this_property": ["r²SCAN single point with electric field gradients, 2 runs (8 atoms): 21 s (616 k-points) and 37 s (1,300 k-points) on 16 vCPUs (AMD EPYC).", "r²SCAN single point (8 atoms, 288 k-points): 20 s on 16 vCPUs (AMD EPYC).", "Together these used 21 vCPU-minutes."]}}